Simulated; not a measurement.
{"material": "amorphous SiO₂/largely crystalline HfO₂ with an oxide layer of 50% Tb and 50% Zr", "family": "dipole layers between amorphous silica and largely crystalline hafnia", "design": {"dopant": "Zr", "codopant": "Tb", "share": 50}, "added_cations_1e14_per_cm2": {"Tb": 3.63, "Zr": 3.63}, "method": "Learned potentials made this structure. NEP89 quenched the two films, and PET-MAD relaxed them, and then, with every mass set to 25 u, melted the middle of the stack at 5000 K, held it at 3200 K for 4.5 ps, cooled it to 1400 K in 9 ps and then to 100 K, and relaxed it. r²SCAN in our DFT code at 500 eV (PAW, Γ point, dipole correction) then relaxed it for up to 12 steps, towards 0.12 eV/Å. Atoms tagged 0 stayed where the potentials put them, and those tagged 2 moved as one body. The undoped stacks' and crystalline oxides' values were calculated beforehand in our DFT code, with the same PAW files. A threshold shift is the vacuum step of a blank, which is the same stack with a layer of HfO₂, less this stack's. The learned potential is poor for open 4f shells, so it melted Y in place of Tb, and only the DFT relaxation tells the two apart. There Tb is trivalent, with its 4f electrons held in the core, so their levels are left out of the gap.", "check_against_measurements": "This method missed its check: for six elements, differences between mean shifts were 0.32 V off, where 0.25 was allowed and predicting no change gives 0.44. That supports a large change's direction, and not its size. The other quantities are unchecked. No measured shift was compared for Tb. No measured shift was compared for Zr.", "limits": "There is no silicon channel, gate metal or fixed charge, and the layer was put at the interface by hand. The potentials have no explicit long-range electrostatics. PET-MAD's energies favour large dipoles more than r²SCAN's do, so it probably exaggerates differences between layers. The slab's free faces can set its gap. The melt's height is fixed by an assumed volume for each oxide, which the added thickness mostly repeats.", "note": "This is one small glass. Its step scatters from glass to glass by 0.6 to 1.2 V, depending on the layer, so only the mean of many is a prediction. A state's shares are as our DFT code divides it among the atoms, and another division would give other shares.", "caution": "Some of these results are doubtful; see the notes after them.", "zero_of_the_shifts": "The blank only adds HfO₂ to HfO₂, which should shift nothing, yet its vacuum step lies 0.26 ± 0.05 V from that of the stack with no layer, for an unknown cause. So the zero of these shifts is unsure by about that much, and those from the blank were mostly more negative than the measured ones.", "threshold_shift_of_all_cells_V": {"mean": -0.348, "standard_error": 0.06, "cells": 125, "mean_from_the_stack_with_no_layer": -0.085}, "r2SCAN": {"vacuum_step_hafnia_less_silica_eV": -0.576, "slab_gap_eV": 4.43, "highest_filled_state_shares": {"Si": 0.0, "O": 0.96, "Hf": 0.04, "Zr": 0.0, "Tb": 0.0}, "lowest_empty_state_shares": {"Si": 0.01, "O": 0.46, "Hf": 0.46, "Zr": 0.05, "Tb": 0.01}, "threshold_shift_V": -0.904, "largest_force_left_eV_per_angstrom": 0.109, "dopants": {"Tb": {"effective_coordination_number": 5.24, "oxygen_bond_angstrom": 2.256, "share_of_its_oxygens_on_Si": 0.28, "share_of_its_oxygens_on_Hf": 0.56}, "Zr": {"effective_coordination_number": 4.62, "oxygen_bond_angstrom": 2.034, "share_of_its_oxygens_on_Si": 0.41, "share_of_its_oxygens_on_Hf": 0.41}}, "Si_O_Si_bridges": 40, "oxygens_on_one_Si": 16, "O_O_bonds": 0}, "structure_from_the_learned_potentials": {"cell_angstrom": [10.5, 10.5, 29.0], "elements": "Si O Si O O O O O O Si O O Si O O O Si O O O Si O O O Si O O O O O Si O Si Si Si Si Si Si O O O O O Si Si O O O Si O O Si O Si Si O O Si O Si O O O O Si O O O O O Si O O Hf O O O O O O O O Hf Hf O Hf O O Hf O O O O O O O O O Hf Hf Hf Hf Hf Hf Hf O Hf O O O O O Hf Hf Hf Hf O O O Hf O O O Hf O O O Hf O O O O O Hf Hf O O O O Hf O Hf O O O O Zr O O O O O Tb Zr O Tb Tb Zr O O Tb O Zr O O O", "tags": "0010100110000100011111110000010100001110001101101101011001100100011011102112212211121121212121122212121112211112112122112222112222121221121212211111111111111111111111", "positions_angstrom": [[4.132, 8.754, 5.805], [2.688, 8.373, 5.104], [9.297, 0.209, 13.219], [7.721, 10.191, 6.167], [2.282, 0.768, 15.275], [3.812, 10.216, 6.413], [1.936, 1.716, 5.924], [3.839, 3.256, 9.944], [0.554, 9.438, 16.293], [5.612, 3.394, 6.517], [0.353, 2.418, 8.014], [10.269, 0.332, 6.52], [8.254, 7.881, 8.341], [9.695, 2.854, 10.206], [8.756, 3.938, 7.776], [3.432, 5.638, 8.224], [9.342, 2.672, 8.607], [1.632, 1.791, 10.482], [1.564, 9.073, 13.856], [6.358, 3.34, 10.769], [1.273, 1.58, 18.149], [5.589, 5.49, 9.655], [7.263, 3.546, 13.359], [1.414, 6.426, 9.896], [0.407, 1.832, 6.475], [3.043, 1.366, 8.193], [9.001, 9.326, 8.324], [4.945, 4.82, 6.094], [0.233, 7.231, 5.425], [8.012, 0.742, 14.094], [9.237, 6.753, 5.863], [3.424, 7.998, 9.624], [8.638, 3.799, 6.149], [2.546, 6.866, 8.848], [3.883, 5.871, 6.669], [1.753, 7.31, 5.951], [1.507, 6.14, 11.505], [6.396, 4.155, 12.206], [4.126, 0.713, 10.412], [9.83, 2.774, 5.648], [2.514, 5.866, 5.773], [5.71, 3.415, 8.121], [2.088, 4.665, 11.624], [0.229, 2.128, 11.313], [7.04, 8.724, 5.947], [4.846, 4.322, 12.653], [0.763, 2.75, 12.746], [8.46, 1.379, 8.129], [5.332, 3.86, 9.614], [10.499, 0.642, 14.312], [4.424, 7.41, 6.693], [6.466, 6.532, 10.522], [5.634, 8.903, 5.143], [3.892, 8.027, 11.157], [1.14, 10.121, 14.968], [9.16, 6.843, 7.486], [8.917, 5.226, 5.436], [3.097, 1.788, 9.745], [7.74, 7.264, 9.778], [3.354, 1.25, 6.625], [6.888, 8.104, 7.469], [0.194, 6.478, 12.296], [7.098, 3.296, 5.852], [4.581, 2.198, 6.113], [8.854, 0.055, 7.279], [3.482, 1.559, 12.749], [0.514, 2.012, 16.804], [1.863, 7.658, 7.57], [5.46, 7.638, 11.142], [2.881, 7.055, 12.06], [4.305, 0.395, 12.002], [8.114, 7.74, 5.201], [9.242, 1.512, 23.842], [4.001, 0.386, 16.464], [2.222, 7.354, 15.848], [6.434, 1.509, 23.892], [9.243, 5.014, 23.84], [8.089, 8.534, 20.17], [1.504, 3.26, 22.081], [3.999, 8.51, 23.843], [5.249, 8.476, 19.64], [7.933, 4.939, 20.206], [1.5, 8.294, 17.605], [0.038, 10.258, 23.469], [4.318, 9.414, 14.968], [4.145, 3.324, 19.681], [3.994, 1.516, 23.838], [5.186, 6.22, 17.663], [7.871, 1.511, 22.369], [5.645, 1.141, 15.585], [4.035, 6.76, 21.884], [6.718, 8.022, 13.833], [9.249, 8.512, 23.843], [4.413, 6.378, 14.751], [5.268, 5.129, 19.975], [3.991, 5.014, 23.844], [6.432, 5.01, 23.894], [4.028, 3.267, 21.883], [6.628, 4.792, 18.429], [5.288, 6.761, 23.469], [4.123, 6.774, 19.666], [2.622, 5.012, 22.367], [9.316, 3.326, 19.778], [9.123, 6.772, 19.708], [1.482, 4.827, 18.762], [6.754, 3.261, 22.08], [0.04, 6.761, 23.465], [10.461, 8.124, 19.012], [5.255, 0.17, 18.265], [0.753, 0.236, 18.916], [0.791, 2.838, 19.16], [9.28, 3.26, 21.886], [9.144, 5.068, 16.452], [0.726, 2.574, 14.918], [7.87, 5.011, 22.369], [3.777, 10.12, 19.624], [9.282, 10.259, 21.885], [1.184, 5.011, 23.89], [2.372, 3.797, 14.763], [9.479, 10.146, 19.697], [1.183, 1.51, 23.896], [6.44, 8.512, 23.895], [6.757, 10.26, 22.077], [5.283, 3.261, 23.467], [8.149, 6.434, 17.962], [8.617, 1.489, 20.212], [6.758, 6.762, 22.082], [5.29, 10.259, 23.467], [1.507, 10.261, 22.081], [4.033, 10.258, 21.886], [8.321, 10.299, 18.175], [9.283, 6.762, 21.883], [6.931, 4.593, 16.28], [2.626, 8.512, 22.369], [2.62, 1.511, 22.37], [8.557, 3.709, 17.995], [3.141, 3.941, 17.998], [1.51, 6.763, 22.075], [2.793, 4.987, 20.316], [0.034, 3.26, 23.469], [9.765, 0.906, 11.824], [7.875, 8.511, 22.37], [1.19, 8.509, 23.892], [2.527, 6.589, 18.315], [7.096, 5.683, 11.795], [5.753, 0.205, 12.635], [6.379, 9.878, 14.365], [8.641, 6.388, 15.071], [0.56, 5.278, 17.012], [9.484, 3.498, 15.19], [6.557, 8.843, 16.4], [3.152, 9.346, 17.719], [8.751, 7.105, 13.058], [6.68, 9.245, 18.298], [9.145, 9.158, 13.029], [7.299, 2.626, 15.232], [6.424, 6.756, 15.658], [3.205, 7.952, 14.197], [3.258, 1.509, 20.304], [2.857, 1.381, 17.847], [3.284, 5.476, 16.345], [2.752, 8.48, 20.246], [3.041, 3.498, 12.853], [3.687, 9.341, 12.079], [10.408, 5.192, 19.913], [5.758, 3.027, 18.616]]}, "structure_after_r2SCAN": {"cell_angstrom": [10.5, 10.5, 29.0], "elements": "Si O Si O O O O O O Si O O Si O O O Si O O O Si O O O Si O O O O O Si O Si Si Si Si Si Si O O O O O Si Si O O O Si O O Si O Si Si O O Si O Si O O O O Si O O O O O Si O O Hf O O O O O O O O Hf Hf O Hf O O Hf O O O O O O O O O Hf Hf Hf Hf Hf Hf Hf O Hf O O O O O Hf Hf Hf Hf O O O Hf O O O Hf O O O Hf O O O O O Hf Hf O O O O Hf O Hf O O O O Zr O O O O O Tb Zr O Tb Tb Zr O O Tb O Zr O O O", "tags": "0010100110000100011111110000010100001110001101101101011001100100011011102112212211121121212121122212121112211112112122112222112222121221121212211111111111111111111111", "positions_angstrom": [[4.132, 8.754, 5.805], [2.688, 8.373, 5.104], [9.483, 0.155, 13.129], [7.721, 10.191, 6.167], [2.486, 0.732, 15.139], [3.812, 10.216, 6.413], [1.936, 1.716, 5.924], [3.941, 3.184, 10.0], [0.782, 9.417, 16.205], [5.612, 3.394, 6.517], [0.353, 2.418, 8.014], [10.269, 0.332, 6.52], [8.254, 7.881, 8.341], [9.752, 2.879, 10.19], [8.756, 3.938, 7.776], [3.432, 5.638, 8.224], [9.342, 2.672, 8.607], [1.71, 1.756, 10.444], [1.751, 9.032, 13.76], [6.509, 3.288, 10.705], [1.499, 1.518, 18.013], [5.625, 5.45, 9.677], [7.444, 3.451, 13.286], [1.421, 6.456, 9.905], [0.407, 1.832, 6.475], [3.043, 1.366, 8.193], [9.001, 9.326, 8.324], [4.945, 4.82, 6.094], [0.233, 7.231, 5.425], [8.199, 0.665, 14.006], [9.237, 6.753, 5.863], [3.486, 7.977, 9.579], [8.638, 3.799, 6.149], [2.546, 6.866, 8.848], [3.883, 5.871, 6.669], [1.753, 7.31, 5.951], [1.641, 6.086, 11.484], [6.564, 4.077, 12.159], [4.227, 0.636, 10.32], [9.83, 2.774, 5.648], [2.514, 5.866, 5.773], [5.71, 3.415, 8.121], [2.271, 4.63, 11.49], [0.318, 2.134, 11.26], [7.04, 8.724, 5.947], [5.013, 4.251, 12.589], [0.887, 2.76, 12.668], [8.46, 1.379, 8.129], [5.41, 3.819, 9.632], [10.69, 0.604, 14.205], [4.424, 7.41, 6.693], [6.534, 6.481, 10.524], [5.634, 8.903, 5.143], [3.981, 7.998, 11.096], [1.336, 10.091, 14.863], [9.16, 6.843, 7.486], [8.917, 5.226, 5.436], [3.176, 1.738, 9.74], [7.783, 7.237, 9.77], [3.354, 1.25, 6.625], [6.888, 8.104, 7.469], [0.382, 6.355, 12.369], [7.098, 3.296, 5.852], [4.581, 2.198, 6.113], [8.854, 0.055, 7.279], [3.628, 1.51, 12.65], [0.689, 1.913, 16.685], [1.863, 7.658, 7.57], [5.539, 7.594, 11.124], [2.999, 7.013, 11.996], [4.451, 0.344, 11.91], [8.114, 7.74, 5.201], [9.543, 1.451, 23.684], [4.206, 0.352, 16.331], [2.421, 7.321, 15.738], [6.734, 1.449, 23.734], [9.544, 4.954, 23.682], [8.349, 8.484, 20.015], [1.804, 3.2, 21.922], [4.299, 8.45, 23.685], [5.519, 8.423, 19.481], [8.194, 4.88, 20.048], [1.748, 8.26, 17.494], [0.338, 10.198, 23.311], [4.522, 9.373, 14.848], [4.407, 3.267, 19.527], [4.294, 1.456, 23.68], [5.404, 6.183, 17.531], [8.171, 1.451, 22.211], [5.849, 1.101, 15.451], [4.335, 6.699, 21.725], [6.908, 7.992, 13.695], [9.549, 8.452, 23.685], [4.611, 6.353, 14.606], [5.535, 5.077, 19.828], [4.291, 4.954, 23.686], [6.733, 4.949, 23.735], [4.328, 3.207, 21.725], [6.87, 4.742, 18.29], [5.588, 6.7, 23.311], [4.388, 6.719, 19.496], [2.922, 4.952, 22.209], [9.562, 3.27, 19.614], [9.375, 6.716, 19.565], [1.734, 4.781, 18.629], [7.054, 3.201, 21.922], [0.34, 6.7, 23.306], [10.695, 8.064, 18.861], [5.502, 0.134, 18.119], [1.024, 0.172, 18.801], [1.028, 2.785, 19.009], [9.58, 3.199, 21.728], [9.392, 5.054, 16.334], [0.916, 2.537, 14.824], [8.171, 4.951, 22.211], [4.045, 10.061, 19.479], [9.583, 10.199, 21.727], [1.484, 4.951, 23.732], [2.566, 3.756, 14.641], [9.733, 10.084, 19.548], [1.483, 1.449, 23.738], [6.74, 8.452, 23.736], [7.057, 10.2, 21.919], [5.583, 3.201, 23.309], [8.391, 6.374, 17.824], [8.887, 1.431, 20.052], [7.059, 6.702, 21.924], [5.591, 10.199, 23.309], [1.807, 10.201, 21.923], [4.333, 10.197, 21.728], [8.58, 10.259, 18.024], [9.583, 6.702, 21.725], [7.153, 4.568, 16.15], [2.926, 8.452, 22.211], [2.92, 1.451, 22.212], [8.799, 3.654, 17.83], [3.386, 3.88, 17.859], [1.81, 6.702, 21.917], [3.065, 4.933, 20.158], [0.334, 3.199, 23.311], [9.88, 0.894, 11.742], [8.175, 8.451, 22.212], [1.49, 8.449, 23.734], [2.757, 6.539, 18.18], [7.212, 5.619, 11.756], [5.912, 0.152, 12.497], [6.569, 9.842, 14.242], [8.838, 6.37, 14.971], [0.826, 5.22, 16.854], [9.699, 3.474, 15.085], [6.793, 8.833, 16.247], [3.403, 9.308, 17.567], [8.911, 7.059, 12.954], [6.928, 9.22, 18.148], [9.389, 9.107, 12.902], [7.536, 2.568, 15.213], [6.619, 6.716, 15.543], [3.388, 7.923, 14.096], [3.528, 1.452, 20.139], [3.077, 1.351, 17.686], [3.464, 5.41, 16.19], [3.024, 8.418, 20.077], [3.198, 3.45, 12.736], [3.804, 9.31, 12.016], [10.659, 5.137, 19.763], [6.026, 2.964, 18.472]]}, "notes_on_the_results": {"known_limit": "Where our DFT code holds a lanthanide's 4f shell in the core, it uses pslibrary's PAW files with an added f projector. That projector was set by agreement with VASP, so a repeat in VASP isn't wholly independent. "}, "run_times": ["melt and quench of 2 cells with the learned potential PET-MAD, 64 runs (166 atoms): 2,493 to 5,575 s each on 4 vCPUs (AMD EPYC, Intel Xeon).", "r²SCAN relaxation in our DFT code, 127 runs (166 atoms): 112 to 939 s each on 16 vCPUs (AMD EPYC, Intel Xeon).", "HSE06 single point in our DFT code, 4 runs (166 atoms): 434 to 899 s each on 16 vCPUs (AMD EPYC, Intel Xeon)."]}